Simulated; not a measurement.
{"material": "amorphous La₅₂Al₂₁Lu₁₆Sc₁₁ oxide", "family": "amorphous high-κ oxides", "design": {"base": "La", "second": "Sc", "second_percent": 11, "third": "Lu", "third_percent": 16, "fourth": "Al", "fourth_percent": 21, "nitrogen": 0}, "nominal_atomic_percent": {"Al": 8.4, "La": 20.8, "Lu": 6.4, "O": 60.0, "Sc": 4.4}, "method": "One cell of this glass, which learned potentials quenched from the melt and DFT then relaxed. One cell's values scatter about the glass's. Springs kept the hot anions from pairing. So fast a quench leaves more disorder than a real glass has, and the composition may really crystallise or unmix. VASP then calculated the cells in r²SCAN+rVV10 at one k-point, without spin. A cell counts as relaxed if no force is over 0.15 eV/Å. A learned potential proposes how the ions follow a strain or a field, and directions in which it slides are pinned. That can leave one cell's modulus a fifth too high. The moduli are Voigt's averages, an upper bound. Neighbours are counted within 1.32 times the cation's usual distance to its three nearest anions, and their means are over the cations. The mean bond length averages each kind of bond's median. The formation energy is from the elements' crystals and molecules, whose runs had their own cutoff and k-meshes, with no correction. The electrons' responses are plain r²SCAN's. The spectrum is of independent electrons on a finer mesh, with the empty bands raised by HSE06's shift. Tauc's line is fitted where α is 30,000 to 200,000 per cm, and no gap is given where it ends well below the cells' lowest transitions. The index is at 633 nm, from ε∞ in a finite field, with that spectrum's dispersion.", "check_against_measurements": {"summary": "Against measurements on dense films and bulk glasses of oxides and oxynitrides, this method's mean error, and its root-mean-square error in a change, were: density 1% low and 5% (45 cases); Young's modulus 18% low and 21% (29 cases); index 1% high and 3% (34 cases); dielectric constant κ 3% low and 37% (76 cases); Tauc gap 13% low and 23% (31 cases, and 1 with no value). Over amorphous materials of all sorts, they were 1% high and 2% for 50 bond lengths, and 1% high and 13% for 53 coordination numbers. No formation energy or thermal conductivity was compared.", "properties": {"density": {"bar": "met", "least_change_taken_as_resolved": "12%"}, "Young's modulus": {"bar": "missed, with an error in a change of 21% (23% among films), against a bar of 11% and 64% for predicting no change", "least_change_taken_as_resolved": "26%"}, "refractive index": {"bar": "missed, with an error in a change of 4.1% among films, against a bar of 3.5% and 19% for predicting no change", "least_change_taken_as_resolved": "7%"}, "dielectric constant κ": {"bar": "missed, with an error in a change of 37% (45% among films), against a bar of 15% and 90% for predicting no change", "least_change_taken_as_resolved": "57%"}, "Tauc gap": {"bar": "missed, with an error in a change of 23%, against a bar of 9% and 39% for predicting no change", "least_change_taken_as_resolved": "26%"}, "mean bond length": {"bar": "missed, with an error in a change of 2.7% among films, against a bar of 2% and 22% for predicting no change", "least_change_taken_as_resolved": "4%"}, "mean coordination number": {"bar": "missed, with an error in a change of 13% (15% among films), against a bar of 10% and 69% for predicting no change", "least_change_taken_as_resolved": "17%"}}}, "known_limit": "In the comparison with measurements, five of nine films with much La or Zr had a calculated κ of 1.6 to 1.8 times the measured one, though two of LaLuO₃ had a third too little. So a rise in κ that comes from adding either may not be real.", "atoms_in_the_cell": {"Al": 8, "La": 21, "Lu": 7, "O": 60, "Sc": 4}, "density_g_per_cm3": 5.913, "youngs_modulus_gpa": 82.127, "mean_coordination": 5.825, "mean_bond_length_angstrom": 2.295, "formation_energy_ev_per_atom": -3.607, "static_dielectric_constant": 18.258, "refractive_index": 1.975, "tauc_gap_ev": 5.343, "bulk_modulus_gpa": 75.747, "shear_modulus_gpa": 31.125, "electronic_dielectric_constant": 3.788, "hse06_gap_between_levels_at_gamma_ev": 4.934, "failures": [], "structure_from_the_learned_potential": {"cubic_cell_side_angstrom": 11.569, "positions_angstrom": {"Al": [[9.245, 3.046, 10.531], [0.28, 4.678, 11.219], [11.01, 10.456, 6.978], [10.016, 7.733, 7.343], [0.37, 3.189, 4.22], [10.177, 6.0, 4.56], [2.545, 2.684, 6.838], [1.784, 7.669, 7.241]], "La": [[8.529, 2.761, 3.284], [5.674, 2.149, 6.753], [4.309, 8.621, 4.453], [5.803, 3.613, 10.262], [6.166, 5.032, 3.99], [3.196, 10.482, 7.421], [11.468, 2.086, 1.172], [5.51, 11.267, 10.137], [9.97, 9.8, 0.749], [2.541, 5.323, 4.553], [2.845, 10.4, 1.428], [2.714, 1.936, 10.3], [3.2, 7.284, 10.697], [4.441, 5.815, 7.569], [8.054, 5.326, 7.855], [8.659, 5.515, 0.94], [0.542, 7.157, 1.754], [0.277, 4.763, 8.042], [9.362, 1.943, 6.521], [2.999, 1.281, 4.099], [6.727, 11.115, 4.11]], "Lu": [[8.463, 7.934, 3.588], [10.253, 11.282, 3.595], [6.37, 9.111, 1.092], [0.925, 10.489, 10.01], [5.346, 2.225, 1.9], [8.79, 11.162, 8.948], [6.92, 8.977, 6.975]], "O": [[5.178, 10.024, 6.198], [5.217, 9.872, 2.628], [2.143, 7.621, 3.465], [1.01, 0.477, 11.447], [1.129, 8.73, 11.223], [11.029, 5.039, 1.16], [6.976, 8.623, 4.826], [10.378, 0.334, 7.714], [7.61, 1.02, 7.532], [4.424, 5.552, 9.865], [0.932, 10.268, 7.892], [9.872, 3.948, 7.477], [7.184, 1.14, 2.383], [4.184, 4.003, 3.088], [9.508, 6.642, 6.075], [9.889, 0.413, 1.528], [3.269, 1.101, 6.559], [0.653, 6.034, 10.178], [3.056, 7.95, 8.424], [0.13, 7.613, 7.824], [1.518, 3.501, 0.057], [11.349, 10.472, 5.26], [4.817, 1.745, 9.094], [8.681, 0.665, 4.643], [5.202, 1.384, 4.237], [7.369, 3.441, 5.265], [1.549, 3.273, 2.913], [10.049, 7.47, 0.274], [1.269, 2.754, 5.635], [9.487, 9.4, 7.151], [7.64, 10.519, 0.076], [1.993, 5.973, 6.75], [6.834, 3.98, 2.055], [8.111, 4.379, 10.252], [3.055, 11.075, 9.765], [7.333, 7.375, 1.838], [6.088, 4.112, 7.956], [6.198, 1.482, 11.529], [2.631, 10.504, 3.799], [3.515, 0.899, 1.771], [8.853, 1.358, 10.203], [10.858, 1.951, 3.657], [4.514, 6.375, 4.982], [1.913, 3.094, 8.403], [9.444, 7.005, 8.852], [0.239, 9.853, 2.433], [10.707, 7.493, 3.743], [2.243, 8.752, 5.94], [8.707, 9.885, 2.901], [8.757, 5.591, 3.547], [9.152, 2.908, 0.778], [4.163, 3.219, 0.301], [10.867, 3.599, 10.225], [4.607, 9.145, 11.53], [6.451, 7.033, 7.434], [2.5, 6.051, 1.093], [3.785, 3.784, 6.207], [10.383, 9.814, 9.994], [11.393, 4.788, 4.614], [6.908, 10.116, 8.781]], "Sc": [[10.944, 7.678, 10.045], [2.878, 4.158, 1.469], [1.077, 9.227, 4.24], [8.046, 0.935, 0.557]]}}, "structure_relaxed_by_dft": {"cubic_cell_side_angstrom": 11.557, "positions_angstrom": {"Al": [[9.24, 3.048, 10.531], [0.275, 4.691, 11.185], [11.008, 10.369, 7.012], [9.953, 7.687, 7.25], [0.382, 3.197, 4.237], [10.233, 5.999, 4.503], [2.531, 2.686, 6.839], [1.763, 7.684, 7.233]], "La": [[8.497, 2.782, 3.345], [5.704, 2.147, 6.717], [4.3, 8.638, 4.462], [5.798, 3.593, 10.249], [6.172, 5.164, 3.867], [3.207, 10.483, 7.42], [11.461, 2.093, 1.188], [5.488, 11.244, 10.188], [10.022, 9.831, 0.738], [2.556, 5.331, 4.527], [2.852, 10.381, 1.473], [2.689, 1.929, 10.28], [3.24, 7.287, 10.697], [4.412, 5.789, 7.556], [8.02, 5.236, 7.737], [8.64, 5.48, 0.954], [0.551, 7.17, 1.701], [0.287, 4.793, 8.022], [9.527, 1.855, 6.525], [2.987, 1.297, 4.119], [6.714, 11.118, 4.131]], "Lu": [[8.474, 7.91, 3.656], [10.232, 11.264, 3.605], [6.424, 9.068, 1.148], [0.942, 10.435, 10.016], [5.337, 2.237, 1.924], [8.77, 11.157, 8.971], [6.916, 8.946, 7.007]], "O": [[5.171, 10.039, 6.231], [5.229, 9.894, 2.634], [2.183, 7.675, 3.399], [0.948, 0.481, 11.424], [1.147, 8.742, 11.318], [11.027, 5.065, 1.141], [6.973, 8.666, 4.851], [10.464, 0.27, 7.801], [7.695, 1.053, 7.512], [4.445, 5.568, 9.875], [0.946, 10.095, 7.894], [9.908, 3.957, 7.309], [7.184, 1.144, 2.408], [4.189, 4.052, 3.05], [9.394, 6.691, 5.921], [9.868, 0.434, 1.562], [3.255, 1.1, 6.578], [0.615, 6.069, 10.158], [3.024, 7.926, 8.441], [0.076, 7.537, 7.704], [1.492, 3.498, 0.048], [11.32, 10.448, 5.29], [4.81, 1.709, 9.08], [8.657, 0.666, 4.676], [5.2, 1.406, 4.254], [7.311, 3.578, 5.241], [1.558, 3.252, 2.928], [9.946, 7.488, 0.249], [1.217, 2.717, 5.674], [9.444, 9.371, 7.143], [7.673, 10.515, 0.074], [2.011, 5.983, 6.734], [6.828, 3.973, 2.004], [8.094, 4.356, 10.216], [3.046, 11.042, 9.782], [7.179, 7.249, 2.015], [6.047, 4.084, 7.948], [6.191, 1.47, 11.544], [2.621, 10.529, 3.833], [3.472, 0.919, 1.786], [8.86, 1.357, 10.226], [10.828, 1.97, 3.707], [4.518, 6.398, 4.973], [1.933, 3.137, 8.407], [9.388, 6.938, 8.752], [0.242, 9.905, 2.459], [10.772, 7.523, 3.745], [2.265, 8.736, 5.919], [8.677, 9.836, 2.861], [8.866, 5.532, 3.454], [9.158, 2.922, 0.789], [4.132, 3.195, 0.276], [10.846, 3.623, 10.182], [4.64, 9.13, 0.004], [6.431, 6.976, 7.393], [2.475, 6.027, 1.062], [3.757, 3.766, 6.165], [10.368, 9.736, 9.958], [11.482, 4.83, 4.61], [6.867, 10.129, 8.791]], "Sc": [[10.806, 7.649, 9.992], [2.863, 4.139, 1.446], [1.065, 9.209, 4.238], [8.046, 0.937, 0.587]]}}, "run_times": ["melt and quench on the learned potential PET-MAD-S 1.6 (with VASP's single points, to correct its pressure), 6 runs (100 atoms): 6,988 to 11,383 s each on 4 vCPUs (AMD EPYC).", "r²SCAN+rVV10 relaxation in VASP, 6 runs (100 atoms): 1,806 to 10,450 s each on 16 vCPUs (AMD EPYC).", "r²SCAN response to a field in VASP, 4 runs (100 atoms): 2,657 to 5,786 s each on 16 vCPUs (AMD EPYC, Intel Xeon).", "r²SCAN+rVV10 force constants in VASP, 4 runs (100 atoms): 1,900 to 2,926 s each on 16 vCPUs (AMD EPYC).", "r²SCAN+rVV10 elastic constants in VASP, 6 runs (100 atoms): 2,870 to 4,440 s each on 16 vCPUs (AMD EPYC, Intel Xeon).", "HSE06 levels in VASP, 4 runs (100 atoms): 485 to 2,224 s each on 16 vCPUs (AMD EPYC, Intel Xeon).", "r²SCAN optical spectrum in VASP, 4 runs (100 atoms): 1,687 to 4,332 s each on 16 vCPUs (AMD EPYC)."]}